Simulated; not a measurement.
{"formula": "La3AsO6", "space_group": "Cmc2_1", "property": "large polarons", "method": {"name": "r²SCAN, by Fröhlich's model and Feynman's solution of it, from the band masses, the Born charges and the vibrations at Γ", "program": "dft", "known_error": "In our tests on six simple semiconductors and halides, the electrons' coupling lay within 20% of the value that follows from measurements in five (listed by Devreese, arXiv:cond-mat/0004497) and was half of it in CuCl (whose measured phonon we took from memory), and holes, edges of d or f bands and compounds of Pb, Bi or Po weren't tested."}, "notes": ["Spin–orbit coupling is left out. Where an edge is made of the levels of As, other than s levels, it can change that carrier's mass severalfold, and the other values change with the mass.", "Masses are in electron masses, at the polar phonons' energy from each band edge, and α is the Fröhlich coupling. The model leaves out short-range forces, which can trap a carrier whatever its α.", "Here k is in the reciprocal vectors of the cell that is given.", "The remaining notes are on the crystal's structure and ground state.", "The gap in r²SCAN is typically 20 to 30% too narrow, by our tests."], "caution": "Some of these results are doubtful; see the notes after them.", "structure": {"cell": {"a": 9.345, "b": 11.714, "c": 6.206}, "sites": [["La", "4a", 0, 0.0998, 0], ["La", "8b", 0.197, 0.3913, 0.0396], ["As", "4a", 0, 0.3267, 0.5965], ["O", "4a", 0, 0.2814, 0.1247], ["O", "4a", 0, 0.4549, 0.7615], ["O", "8b", 0.1455, 0.2498, 0.7169], ["O", "8b", 0.1626, 0.0107, 0.2707]], "relaxed_in": "r²SCAN", "starting_structure": "a calculated one from the Alexandria database"}, "values": {"electron_frohlich_coupling": null, "electron_polaron_binding_meV": null, "electron_polaron_mass_m_e": null, "hole_frohlich_coupling": null, "hole_polaron_binding_meV": null, "hole_polaron_mass_m_e": null, "mean_longitudinal_polar_phonon_meV": null}, "ground_state": {"method": "r²SCAN", "program": "dft", "energy_above_hull_meV_per_atom": 43, "magnetic_order": "none"}, "notes_on_the_results": {"notes": ["A vibration at Γ is imaginary, at 43i cm⁻¹, so the crystal would distort. That vibration's kinetic energy is 48% As, 26% La and 26% O.", "ε∞ is 4.03. What follows is for the undistorted crystal, and leaves out any vibration that stays imaginary with the long wave's own field. By the others, 1/ε∞ − 1/ε₀, as a mean over directions, is 0.184. The longitudinal polar modes that screen most lie between 35 and 83 meV. Of all this, only ε∞ counts as a value.", "Electrons, at a point near k = (0.72, 0, 0.47): the conductivity mass is 2.4, and α uses ⟨√m⟩² = 2.9, over 2 bands. Summed over the polar modes, α is 4.85, and with a mean phonon of 59 meV the length √(ħ/2mω) is 4.7 Å. The polaron is bound by 308 meV, and its mass is 8.7. The bands' mixing, which is left out, would make the polaron heavier. By direction and band, the masses run from about 1.4 to 10 or more, so one mass stands for them only roughly. So heavy a carrier, with so short a length, may really be a small polaron, which this model doesn't describe. None of these numbers for the electrons counts as a value, since the crystal would distort, and since in r²SCAN another valley at a point near k = (0.15, 0, 0), or a flat stretch of the band, lies within 0.05 eV of their edge, and the model leaves that out.", "Holes, at a point near k = (0.06, 0.94, 0.37): the conductivity mass is 3.8, and α uses ⟨√m⟩² = 5.8. Summed over the polar modes, α is 6.86, and with a mean phonon of 59 meV the length √(ħ/2mω) is 3.3 Å. The polaron is bound by 469 meV, and its mass is 510. With the band's anisotropy, the coupling is taken to add to the polaron's mass as α = 10.37 would in a round band. By direction and band, the masses run from about 1.5 to 15 or more, so one mass stands for them only roughly. The polaron's binding and mass are unsure, since so strongly coupled a carrier may well trap itself and hop, which a large polaron's model doesn't describe. None of these numbers for the holes counts as a value, since the crystal would distort."]}, "run_times": {"this_property": ["r²SCAN DFPT Γ-point phonons, permittivity and Born charges with their ground state (20 atoms, 32 k-points, further k-points of its own for the field's response): 92 s on 16 vCPUs (Intel Xeon).", "r²SCAN single point with band energies, 2 runs (20 atoms, 32 k-points): 55 s (bands at 197 k-points) and 61 s (bands at 393 k-points) on 16 vCPUs (Intel Xeon).", "r²SCAN single point with band energies, 8 runs (20 atoms, 32 k-points): from 13 s (bands at 4 k-points) to 20 s (bands at 10 k-points) on 4 vCPUs (Intel Xeon), summing to 2.2 min.", "Together these used 64 vCPU-minutes."]}}